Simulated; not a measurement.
{"formula": "LiWPt6", "space_group": "P4/mmm", "property": "optical response and colour of a metal", "method": {"name": "r²SCAN", "program": "dft", "known_error": "In our tests on 21 metals, its reflectance near 633 nm missed the measured one by 4 percentage points in the median, but by 19 to 28 in copper, TiN and AuAl₂, and in an earlier test by 38 in VN."}, "notes": ["The spectrum is that of independent particles, without local fields or spin–orbit coupling. The free electrons' damping isn't calculated, but taken as 0.1 eV. The transitions between bands are smeared by 0.1 eV, and their lifetimes, which would smooth peaks and dips, are left out.", "A reflectance is a flat surface's at normal incidence, and the colour is that of its mirror reflection in daylight. They and ε are means over polarisations. The film is free-standing and has that mean ε, and the sunlight is AM1.5G. The sphere is far smaller than the wavelength, and a value for a range is a mean over photon energy. The dip is the lowest clear local minimum from 390 to 750 nm, and its place is only rough.", "The lowest plasmon is taken as the first energy at which ε₁ rises through zero with an ε₂ under 2, or under 5 if that zero is sharp."], "structure": {"cell": {"a": 3.921, "c": 7.692}, "sites": [["Li", "1a", 0, 0, 0], ["W", "1b", 0, 0, 0.5], ["Pt", "1c", 0.5, 0.5, 0], ["Pt", "1d", 0.5, 0.5, 0.5], ["Pt", "4i", 0, 0.5, 0.2521]], "relaxed_in": "r²SCAN", "starting_structure": "a calculated one from the Alexandria database"}, "values": {"unscreened_plasma_energy_of_free_electrons_eV": 3.52, "least_unscreened_plasma_energy_over_polarisations_eV": 2.91, "polarisation_of_plasmon_and_onset": "across c", "lowest_plasmon_eV": null, "interband_onset_eV": null, "reflectance_percent": {"450 nm": 67, "550 nm": 64, "633 nm": 61, "650 nm": 61}, "permittivity_at_633_nm": {"ε1": 6.1, "ε2": 39}, "dip_in_reflectance": {"wavelength_nm": 670, "reflectance_percent": 61}, "interband_ε2": {"0.5 eV": 48, "0.75 eV": 48, "1 eV": 55, "1.25 eV": 56, "1.5 eV": 45, "2 eV": 39, "3 eV": 24, "5 eV": 6.9}, "colour_CIELAB": {"L*": 84, "a*": 1, "b*": -2, "C*": 3}, "sunlight_absorbed_by_an_opaque_piece_percent": 36, "daylight_through_a_10_nm_film_percent": 10, "width_of_hyperbolic_range_eV": 0.0, "absorption_of_a_small_sphere_in_water_um2_per_um3": {"400 to 700 nm": 7.4, "700 to 1350 nm": 2.8}, "mean_interband_ε2_from_800_to_2500_nm": 51}, "ground_state": {"method": "r²SCAN", "program": "dft", "energy_above_hull_meV_per_atom": 0, "magnetic_order": "none"}, "notes_on_the_results": {"notes": ["The free electrons' plasma energy is 3.52 eV (3.8 across c and 2.9 along c). The plasmon is given for light polarised across c, where the crystal conducts best. That polarisation's ε₁ first rises through zero at 0.47 eV, but with an ε₂ of 69 that is too damped to count as a plasmon. That polarisation has no plasmon up to 24 eV.", "Up to 8 eV, the mean ε₂ of the transitions between bands has a local peak of 59 at 1.1 eV. For light polarised across c, the ε₂ of the transitions between bands is already over 1 at 0.3 eV, the lowest energy that is looked at, so no onset is given.", "At 633 nm, by axis, ε is 1.5 + 45i across c and 15 + 27i along c. Depending on the polarisation, it reflects 65% across c and 54% along c, a contrast of 12 points by the unrounded values.", "The absorption of a small sphere of it in water has no strong, clear peak between 0.5 and 5 eV, but rises to 72 μm² per μm³ by 5 eV. The sphere's plasmon needs ε₁ near −3.5 and a small ε₂.", "From 2.00 eV to 2.57 eV, ε₁ is negative for one polarisation and positive for another, and that is the widest of several such stretches. But to count as hyperbolic it has to be larger in size than ε₂ in both, and no such range is 0.05 eV wide. Within that stretch it comes nearest at 2.24 eV, where ε is −6.8 + 35i across c and 14 + 40i along c."]}, "run_times": {"this_property": ["r²SCAN single point with independent-particle optics (8 atoms, 486 k-points, 135 bands, k·p interpolation between the k-points): 77 s on 4 vCPUs (Intel Xeon)."]}}